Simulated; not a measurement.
{"formula": "SiC", "crystal": "4H-SiC", "space_group": "P6_3mc", "property": "how much a point defect lowers the lattice thermal conductivity", "of": {"defect": "P on Si's site", "site": "2a (0, 0, 0)", "charge": 1, "unpaired_electrons": 0, "guest's_distance_from_that_site_in_r²SCAN_Å": 0.0, "masses_amu": {"P": 31.0, "Si": 28.1}, "1e20_per_cm3_as_percent_of_the_atoms": 0.1}, "series": ["Defects on Si's site in 4H-SiC, at a charge of +1, as scatterers of heat", "P on Si's site in 4H-SiC, at each charge, as a scatterer of heat", "P on Si's site in different crystals, at a charge of +1, as a scatterer of heat"], "method": {"programs": "VASP 6.6.1 for the forces, phono3py 4.13 for three-phonon scattering and the Boltzmann equation, FourPhonon 1.3 for four-phonon scattering, and our own scripts for the sum over the three lowest branches, isotope scattering (by Tamura's formula), relaxations, force constants and T-matrix", "steps": ["The defect's spin and starting structure were taken from a separate search of ours in VASP, among several structures. By that search's energies in r²SCAN, set against HSE06's band edges, this is its stable charge for Fermi levels from 0 to 3.09 eV above the valence-band top, in a gap of 3.14 eV.", "It was relaxed in r²SCAN in supercells of 72 and 256 sites, and from r²SCAN's structure in HSE06 and in PBEsol in 72, each at that method's own lattice constants, in a uniform background charge. Since one k-point can distort a defect in the small supercell, r²SCAN relaxed it there with 3 symmetric ones, and the force that one alone then leaves was taken out of the other two methods' relaxations. Its distances and stretching constants are given for the large supercell in r²SCAN, and for the small one in the other two.", "In each of those, force constants were calculated for the guest and its first neighbours, and for any far-moved or spin-bearing atoms and their neighbours, by moves of ±0.02 Å, with symmetry used for equivalent atoms. In r²SCAN's small supercell that was done for the nearest 18 atoms, out to about the second neighbours, and every method takes the outer ones' part from there. HSE06 and PBEsol take the change from the small supercell to the large one from r²SCAN. Further out, to about 8 Å, the change in the force constants comes from the defect's strain and the pure crystal's third-order constants.", "Each phonon's rate of scattering is the T-matrix's, which holds to all orders for one defect in an endless crystal (after Mingo and others, 2010). It's averaged over the defect's orientations, multiplied by the concentration, and added to the phonon's other rates. A rate that is given for a frequency is a weighted mean over the phonons within about 12% of it, each scaled to it as the fourth power (or within about 20% and as the square, for the pure crystal's). So near a sharp resonance it can be far from the rate at that very frequency. Mass and bonds interfere, so their separate parts don't add up to the whole. A resonance here is a frequency at which one scattering channel's phase shift rises through an odd multiple of π/2, where that channel scatters as strongly as it can. It may be sharp or very broad, and is counted only if the shift goes on by at least 0.1π before it falls back. The shifts are found with the crystal's spectrum smoothed over about 0.2% of its highest frequency, so a resonance that needs a sharper feature of that spectrum, such as a flat band's edge, isn't counted. In 200 tests on coarser grids of frequencies and wavevectors, 96% gave the same result within 3%. In the others the lowest resonance moved by up to 60%, or was found on only one grid.", "The pure crystal was relaxed in each method, at 0 K and with no thermal expansion. HSE06's was relaxed in r²SCAN with the hybrid's change in the forces and stress added, as found in a supercell of 72 atoms.", "Its harmonic force constants come from moving each atom by ±0.02 Å, in r²SCAN in a supercell of 256 atoms. HSE06's and PBEsol's are those, plus the method's own difference from r²SCAN in 72 atoms. Each supercell has one k-point, away from Γ, and a cutoff of 420 eV. The dipoles' long-range part has VASP's Born charges in PBEsol, and the electronic permittivity in r²SCAN from our DFT code. It's multiplied by 1.02 in HSE06 and 0.92 in PBEsol, as fitted to their distant force constants.", "Its third- and fourth-order constants were fitted to the forces in small, randomly shaken supercells, in r²SCAN and in PBEsol. HSE06 has no fit of its own. It takes r²SCAN's, with the third order multiplied by 1.03, the ratio of the two methods' cubic forces in one shaken supercell.", "The conductivity is the lattice's alone, with three-phonon, four-phonon and natural isotope scattering, and is a mean over directions unless one is named. Relaxation times were summed over a mesh of 3,703 wavevectors, except in the three lowest branches, which our own script summed over 6,000 distinct ones that crowd towards Γ. There the three- and four-phonon rates are interpolated, with the three-phonon ones near Γ calculated on meshes two and four times as fine. For longer waves than were calculated, both are taken to fall as the square of the frequency. What the full solution of the Boltzmann equation adds to the relaxation times' result was taken from a mesh of 1,125 wavevectors, and the tunnelling between branches was added."], "known_error": "This method missed our pass mark against measurements at 300 K. For 11 impurities that give few free carriers, r²SCAN's added thermal resistivity is typically off by a factor of 1.6, either way, where the mark was 1.5. The worst three are off by 2.5 to 3, and the conductivity itself typically by 22%. Of 21 pairs of their samples that differ clearly, 15 are in the right order. A twelfth impurity gave no result. It's much worse for dopants that give free carriers. For five in Si, 3C-SiC and GaN, the measured added resistivity is typically four times r²SCAN's, and can be far more, probably because the carriers' own scattering is left out. So these values aren't those of a crystal with that many free carriers. The change in the force constants is cut off beyond the nearest atoms, in every method alike. Against r²SCAN's own forces for a frozen sound wave, on ten dopants, that put the bonds' part of the scattering off by about 10% in the middle of the acoustic band, and by a typical factor of 1.5 (2.7 at worst) at the lowest frequencies tested, either way. Against published calculations of 12 defects, r²SCAN's added resistivity is within 40% for nine. For three shallow dopants it's about two to four times smaller than theirs, which we haven't explained."}, "results": {"r²SCAN": {"mean_conductivity_at_300_K_without_free_carriers_W_per_m_K": {"pure": 412, "1e17 per cm³": 412, "1e18 per cm³": 412, "1e19 per cm³": 410, "1e20 per cm³": 397, "1e21 per cm³": 320}, "defects_per_cm3_that_lower_it_by": {"a tenth": 3.2e+20, "half": "over 1e21"}, "with_1e20_defects_per_cm3": {"fall_at_300_K_percent": 3.7, "added_thermal_resistivity_at_300_K_m_K_per_kW": 0.093, "conductivity_at_300_K_with_part_of_the_scattering_W_per_m_K": {"the change of mass alone": 408, "the change of the bonds alone": 393}, "other_conductivities_W_per_m_K": {"across c, at 300 K": {"pure": 438, "with_defects": 421}, "along c, at 300 K": {"pure": 360, "with_defects": 350}, "at 200 K": {"pure": 898, "with_defects": 847}, "at 400 K": {"pure": 260, "with_defects": 253}, "at 600 K": {"pure": 150, "with_defects": 147}, "with boundaries that limit free paths to 20 nm, at 300 K": {"pure": 32.1, "with_defects": 31.6}, "with boundaries that limit free paths to 100 nm, at 300 K": {"pure": 93.8, "with_defects": 90.7}, "with boundaries that limit free paths to 1000 nm, at 300 K": {"pure": 233, "with_defects": 222}}, "below_which_half_of_the_heat_is_carried_by_relaxation_times_at_300_K": {"frequency_THz": {"pure": 5.1}, "free_path_nm": {"pure": 700}}, "mean_scattering_rates_of_phonons_at_300_K_per_ns": {"2 THz": {"by_the_defects": 0.0038, "by_their_mass_alone": 0.00076, "by_their_bonds_alone": 0.0032, "in_the_pure_crystal": 1.9}, "3 THz": {"by_the_defects": 0.02, "by_their_mass_alone": 0.0041, "by_their_bonds_alone": 0.018, "in_the_pure_crystal": 6.6}, "4 THz": {"by_the_defects": 0.066, "by_their_mass_alone": 0.014, "by_their_bonds_alone": 0.064, "in_the_pure_crystal": 6.6}, "6 THz": {"by_the_defects": 0.45, "by_their_mass_alone": 0.092, "by_their_bonds_alone": 0.49, "in_the_pure_crystal": 22}, "8 THz": {"by_the_defects": 2.5, "by_their_mass_alone": 0.63, "by_their_bonds_alone": 3.2, "in_the_pure_crystal": 30}, "12 THz": {"by_the_defects": 5.4, "by_their_mass_alone": 2.0, "by_their_bonds_alone": 9.5, "in_the_pure_crystal": 100}}}, "lowest_resonance": "none up to 13 THz, below which over 90% of the pure crystal's heat is carried", "the_guest's_neighbours": [{"to": "4 C", "distance_Å": 1.82, "stretching_constant_eV_per_Å2": 10.1}], "Si's_neighbours_in_the_pure_crystal": [{"to": "4 C", "distance_Å": 1.88, "stretching_constant_eV_per_Å2": 10.2}], "principal_stiffnesses_against_moving_that_atom_alone_eV_per_Å2": {"P": [30.3, 30.8, 30.8], "Si in the pure crystal": [25.7, 26.7, 26.7]}}, "HSE06": {"mean_conductivity_at_300_K_without_free_carriers_W_per_m_K": {"pure": 454, "1e17 per cm³": 454, "1e18 per cm³": 454, "1e19 per cm³": 452, "1e20 per cm³": 435, "1e21 per cm³": 343}, "defects_per_cm3_that_lower_it_by": {"a tenth": 2.7e+20, "half": "over 1e21"}, "with_1e20_defects_per_cm3": {"fall_at_300_K_percent": 4.2, "added_thermal_resistivity_at_300_K_m_K_per_kW": 0.097, "conductivity_at_300_K_with_part_of_the_scattering_W_per_m_K": {"the change of mass alone": 449, "the change of the bonds alone": 430}, "other_conductivities_W_per_m_K": {"across c, at 300 K": {"pure": 482, "with_defects": 461}, "along c, at 300 K": {"pure": 396, "with_defects": 383}, "at 200 K": {"pure": 973, "with_defects": 910}, "at 400 K": {"pure": 287, "with_defects": 278}, "at 600 K": {"pure": 165, "with_defects": 162}, "with boundaries that limit free paths to 20 nm, at 300 K": {"pure": 33.0, "with_defects": 32.5}, "with boundaries that limit free paths to 100 nm, at 300 K": {"pure": 98.2, "with_defects": 94.6}, "with boundaries that limit free paths to 1000 nm, at 300 K": {"pure": 251, "with_defects": 238}}, "below_which_half_of_the_heat_is_carried_by_relaxation_times_at_300_K": {"frequency_THz": {"pure": 5.1}, "free_path_nm": {"pure": 820}}, "mean_scattering_rates_of_phonons_at_300_K_per_ns": {"2 THz": {"by_the_defects": 0.0042, "by_their_mass_alone": 0.00077, "by_their_bonds_alone": 0.0036, "in_the_pure_crystal": 1.8}, "3 THz": {"by_the_defects": 0.022, "by_their_mass_alone": 0.0041, "by_their_bonds_alone": 0.02, "in_the_pure_crystal": 6.0}, "4 THz": {"by_the_defects": 0.072, "by_their_mass_alone": 0.014, "by_their_bonds_alone": 0.072, "in_the_pure_crystal": 5.9}, "6 THz": {"by_the_defects": 0.49, "by_their_mass_alone": 0.092, "by_their_bonds_alone": 0.55, "in_the_pure_crystal": 20}, "8 THz": {"by_the_defects": 2.8, "by_their_mass_alone": 0.64, "by_their_bonds_alone": 3.6, "in_the_pure_crystal": 30}, "12 THz": {"by_the_defects": 5.9, "by_their_mass_alone": 1.9, "by_their_bonds_alone": 10, "in_the_pure_crystal": 91}}}, "lowest_resonance": "none up to 13 THz, below which over 90% of the pure crystal's heat is carried", "the_guest's_neighbours": [{"to": "4 C", "distance_Å": 1.81, "stretching_constant_eV_per_Å2": 10.9}], "Si's_neighbours_in_the_pure_crystal": [{"to": "4 C", "distance_Å": 1.88, "stretching_constant_eV_per_Å2": 10.7}], "principal_stiffnesses_against_moving_that_atom_alone_eV_per_Å2": {"P": [31.6, 32.2, 32.2], "Si in the pure crystal": [26.3, 27.4, 27.4]}}, "PBEsol": {"mean_conductivity_at_300_K_without_free_carriers_W_per_m_K": {"pure": 415, "1e17 per cm³": 415, "1e18 per cm³": 414, "1e19 per cm³": 413, "1e20 per cm³": 398, "1e21 per cm³": 315}, "defects_per_cm3_that_lower_it_by": {"a tenth": 2.8e+20, "half": "over 1e21"}, "with_1e20_defects_per_cm3": {"fall_at_300_K_percent": 4.1, "added_thermal_resistivity_at_300_K_m_K_per_kW": 0.1, "conductivity_at_300_K_with_part_of_the_scattering_W_per_m_K": {"the change of mass alone": 410, "the change of the bonds alone": 394}, "other_conductivities_W_per_m_K": {"across c, at 300 K": {"pure": 440, "with_defects": 421}, "along c, at 300 K": {"pure": 363, "with_defects": 351}, "at 200 K": {"pure": 888, "with_defects": 832}, "at 400 K": {"pure": 262, "with_defects": 254}, "at 600 K": {"pure": 151, "with_defects": 148}, "with boundaries that limit free paths to 20 nm, at 300 K": {"pure": 31.6, "with_defects": 31.0}, "with boundaries that limit free paths to 100 nm, at 300 K": {"pure": 92.0, "with_defects": 88.6}, "with boundaries that limit free paths to 1000 nm, at 300 K": {"pure": 230, "with_defects": 219}}, "below_which_half_of_the_heat_is_carried_by_relaxation_times_at_300_K": {"frequency_THz": {"pure": 4.9}, "free_path_nm": {"pure": 850}}, "mean_scattering_rates_of_phonons_at_300_K_per_ns": {"2 THz": {"by_the_defects": 0.0046, "by_their_mass_alone": 0.00088, "by_their_bonds_alone": 0.0039, "in_the_pure_crystal": 2.2}, "3 THz": {"by_the_defects": 0.024, "by_their_mass_alone": 0.0047, "by_their_bonds_alone": 0.022, "in_the_pure_crystal": 6.0}, "4 THz": {"by_the_defects": 0.083, "by_their_mass_alone": 0.016, "by_their_bonds_alone": 0.082, "in_the_pure_crystal": 5.8}, "6 THz": {"by_the_defects": 0.62, "by_their_mass_alone": 0.12, "by_their_bonds_alone": 0.7, "in_the_pure_crystal": 23}, "8 THz": {"by_the_defects": 3.8, "by_their_mass_alone": 0.85, "by_their_bonds_alone": 4.8, "in_the_pure_crystal": 35}, "12 THz": {"by_the_defects": 5.8, "by_their_mass_alone": 1.8, "by_their_bonds_alone": 10, "in_the_pure_crystal": 100}}}, "lowest_resonance": "none up to 12 THz, below which over 90% of the pure crystal's heat is carried", "the_guest's_neighbours": [{"to": "4 C", "distance_Å": 1.82, "stretching_constant_eV_per_Å2": 10.3}], "Si's_neighbours_in_the_pure_crystal": [{"to": "4 C", "distance_Å": 1.89, "stretching_constant_eV_per_Å2": 10.3}], "principal_stiffnesses_against_moving_that_atom_alone_eV_per_Å2": {"P": [29.3, 29.7, 29.7], "Si in the pure crystal": [24.6, 25.6, 25.6]}}}, "agreement": "At 300 K, 1e20 of these defects per cm³ lower the mean conductivity by 3.7% in r²SCAN, 4.2% in HSE06 and 4.1% in PBEsol. So the methods agree closely on the added resistivity, whose largest value is 1.10 times the smallest. Beside that of the Si that it replaces, the guest's mean stiffness is 16% higher in r²SCAN, 19% higher in HSE06 and 17% higher in PBEsol. In every method the change of the bonds alone scatters more than that of mass. None of them has a resonance in the range that was searched.", "structure": {"host": {"cell_in_Å": {"r²SCAN": {"a": 3.076, "c": 10.071}, "HSE06": {"a": 3.069, "c": 10.048}, "PBEsol": {"a": 3.079, "c": 10.08}}, "sites_in_r²SCAN": [["Si", "2a", 0.0, 0.0, 0.0], ["Si", "2b", 0.3333, 0.6667, 0.25], ["C", "2a", 0.0, 0.0, 0.1874], ["C", "2b", 0.3333, 0.6667, 0.4381]], "starting_structure": "a calculated one from the Alexandria database"}, "the_guest's_place_in_r²SCAN_as_fractions_of_the_cell": [0.999, 0.0, 0.0], "nearby_atoms_in_r²SCAN_in_Å_from_the_guest_with_x_along_a_and_y_in_the_plane_of_a_and_b": [["P", 0.0, 0.0, 0.0], ["C", 0.0, 0.0, 1.82], ["C", 1.48, 0.86, -0.61], ["C", -1.48, 0.86, -0.61], ["C", 0.0, -1.71, -0.61], ["Si", -1.53, 2.68, 0.01], ["Si", 1.55, -2.66, 0.01], ["Si", 3.08, -0.01, 0.01], ["Si", 1.53, 2.68, 0.01], ["Si", -3.08, -0.01, 0.01], ["Si", -1.55, -2.66, 0.01], ["Si", -1.55, -0.89, 2.51], ["Si", 0.0, 1.8, 2.51], ["Si", 1.53, 0.88, -2.54], ["Si", 1.55, -0.9, 2.51], ["Si", -1.53, 0.88, -2.54], ["Si", 0.0, -1.77, -2.54], ["C", 0.0, 0.0, -3.16]]}, "notes": {"on all the methods": ["These values are for this defect alone, spread at random, with no clusters or precipitates. The higher concentrations may be far more than the crystal can dissolve.", "A charged defect comes with free carriers or with other defects that balance its charge, and their own scattering is left out, as is any heat that carriers conduct. For a shallow dopant, the free carriers can scatter more than the dopant does.", "The charge's pull on the ions is included only within the supercell. In 16 tests in r²SCAN, carrying it on to 11 Å by Coulomb's law typically raised the added resistivity by about 10% (from −4 to +21%), so it's probably a little low here, unless other charges screen that pull. The rates at the lowest frequencies typically rose by half, and at most nearly threefold, while some others fell. In 56 more tests it moved the lowest resonance by over 10% in about a tenth, and at most by a factor of two.", "Spin–orbit coupling is left out.", "In r²SCAN, the added resistivity at 1e20 per cm³ changes by 1.5% without the finest mesh of wavevectors, by relaxation times, and by 12% if the second neighbours' own force constants come from the strain alone.", "The pure crystal's own force constants and scattering rates were calculated once beforehand, in 392 core-hours, which the runs below leave out.", "VASP prints its BRMIX warning once in a charged cell's first, rough run, since that starts from neutral atoms' density. That one is harmless."]}, "run_times": ["r²SCAN relaxation in VASP, 2 runs (72 to 256 atoms): 224 to 494 s each on 32 vCPUs (AMD EPYC, Intel Xeon).", "r²SCAN relaxation in VASP (72 atoms): 62 s on 16 vCPUs (AMD EPYC).", "r²SCAN force constants in VASP (72 atoms): 1,385 s on 16 vCPUs (AMD EPYC).", "the change in the force constants, and the supercell's stability, 4 runs: 2 s each on 4 vCPUs (AMD EPYC, Intel Xeon).", "r²SCAN force constants in VASP, 3 runs (256 atoms): 1,662 to 3,310 s each on 32 vCPUs (AMD EPYC, Intel Xeon).", "the T-matrix, and the Boltzmann equation in phono3py, 3 runs: 229 to 245 s each on 16 vCPUs (Intel Xeon).", "the scattering's phase shifts, for any resonances, 3 runs: 68 to 75 s each on 16 vCPUs (AMD EPYC, Intel Xeon).", "HSE06 relaxation in VASP (72 atoms): 287 s on 16 vCPUs (AMD EPYC).", "HSE06 force constants in VASP (72 atoms): 1,000 s on 16 vCPUs (Intel Xeon).", "PBEsol relaxation in VASP (72 atoms): 42 s on 16 vCPUs (Intel Xeon).", "PBEsol force constants in VASP (72 atoms): 278 s on 16 vCPUs (AMD EPYC)."]}